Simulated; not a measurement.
{"material": "amorphous Zr₇₀La₃₀ oxynitride with 20% N", "nominal_atomic_percent": {"La": 11.19, "N": 12.54, "O": 50.17, "Zr": 26.1}, "how_its_cells_were_made": "The learned potential PET-MAD-S 1.6 cooled 6 melts of about 101 atoms (starting temperature 4100 to 4400 K) at 89 to 280 K/ps, with its pressure corrected to DFT's, to 45% of their starting temperature, and then to 300 K in a few ps. VASP, in r²SCAN+rVV10 without spin, then relaxed each glass's atoms and volume at 0 K. Springs kept the hot anions from pairing. So fast a quench leaves more disorder than a real glass has, and the composition may really crystallise or unmix.", "cell": "Number 6 of 6. One cell's values scatter about the glass's.", "atoms_in_the_cell": {"La": 12, "N": 12, "O": 50, "Zr": 25}, "structure": {"method": "A learned potential's quench, last relaxed in r²SCAN+rVV10 by our DFT code.", "cubic_cell_side_angstrom": 11.246, "positions_angstrom": {"La": [[1.48, 4.25, 6.55], [3.8, 0.03, 0.77], [5.95, 8.72, 9.49], [0.69, 8.24, 6.5], [9.37, 7.51, 9.25], [3.12, 10.9, 8.13], [6.11, 1.82, 10.12], [5.19, 10.68, 5.14], [1.52, 2.39, 10.08], [2.21, 8.09, 10.48], [10.44, 6.65, 3.94], [9.92, 4.1, 1.49]], "N": [[1.81, 10.24, 5.74], [10.98, 5.94, 6.2], [7.39, 3.09, 8.47], [10.95, 9.9, 2.89], [5.45, 4.32, 10.53], [3.99, 6.78, 9.31], [6.14, 10.55, 2.43], [3.03, 6.17, 5.85], [6.23, 8.13, 0.78], [9.84, 0.55, 5.8], [5.87, 6.46, 7.17], [2.84, 4.95, 0.29]], "O": [[7.95, 3.05, 2.82], [2.23, 8.48, 8.16], [7.89, 8.39, 7.62], [9.46, 1.4, 9.25], [7.52, 0.1, 7.55], [10.36, 9.72, 8.07], [1.2, 7.84, 4.2], [3.61, 9.72, 10.24], [6.04, 5.26, 2.13], [8.28, 4.42, 11.04], [9.24, 7.09, 0.27], [9.75, 8.72, 5.3], [5.63, 4.44, 4.81], [8.49, 0.63, 3.42], [1.85, 10.14, 1.43], [4.85, 9.15, 7.07], [8.39, 9.55, 10.15], [9.61, 4.36, 4.21], [8.15, 2.99, 5.66], [4.59, 0.99, 6.84], [2.98, 2.88, 5.13], [0.62, 7.19, 1.42], [3.66, 7.03, 2.55], [8.11, 6.12, 5.27], [7.54, 1.07, 0.72], [0.32, 2.65, 4.95], [10.76, 2.09, 2.48], [9.79, 10.72, 0.69], [4.69, 3.94, 7.78], [3.79, 9.73, 3.31], [11.12, 8.83, 10.46], [10.21, 3.29, 7.53], [1.46, 1.33, 7.61], [5.69, 1.63, 4.44], [5.98, 10.74, 10.65], [0.73, 4.62, 2.81], [1.98, 1.89, 1.41], [1.47, 0.68, 3.67], [3.68, 1.36, 10.0], [8.74, 5.38, 8.32], [5.7, 7.45, 4.26], [10.86, 3.58, 10.71], [8.48, 5.89, 2.42], [8.57, 8.86, 2.2], [1.84, 4.34, 8.75], [7.11, 6.67, 9.85], [3.32, 4.4, 2.97], [5.11, 2.17, 1.4], [7.35, 9.64, 5.21], [0.58, 0.37, 10.69]], "Zr": [[8.53, 1.79, 7.3], [6.66, 1.34, 2.58], [9.38, 4.8, 6.41], [9.09, 9.99, 3.75], [9.56, 2.2, 4.25], [4.66, 4.12, 1.18], [0.35, 0.32, 1.61], [7.48, 10.27, 0.72], [10.39, 8.61, 1.1], [1.77, 9.69, 3.67], [10.14, 10.81, 9.88], [8.81, 10.03, 6.77], [4.24, 5.85, 4.29], [7.32, 6.31, 0.64], [7.44, 4.74, 3.76], [6.49, 5.04, 8.64], [4.78, 2.79, 5.98], [3.93, 7.31, 7.32], [5.3, 8.5, 2.53], [6.94, 7.59, 5.98], [0.75, 0.75, 5.84], [9.29, 3.62, 9.47], [2.09, 5.85, 1.93], [1.69, 2.74, 3.28], [3.62, 4.87, 9.57]]}}, "density": {"method": "The volume that VASP's r²SCAN+rVV10 gave after the learned potential's quench.", "known_error": "It was 4% from the measured density (root mean square) in 45 oxide glasses and dense films.", "g_per_cm3": 5.74}, "thermal_conductivity": {"method": "Calculated by the harmonic theory of Allen and Feldman, in r²SCAN+rVV10 without spin, by our plane-wave PAW DFT code. That relaxed the cell's atoms again at its volume, to 0.003 eV/Å, and found its force constants by perturbation theory, at 500 eV and Γ. They were interpolated to 4×4×4 wavevectors, with the long-ranged forces of the Born charges. A mode's diffusivity sums its couplings to the others by the heat flux, and we gave that sum's delta function a Gaussian's standard deviation of 1 meV, which is four spacings of the lower half of the modes. The modes have Bose–Einstein statistics, and the structure is frozen at every temperature. Anharmonicity, the long free paths of sound waves, any electrons' heat and a film's interfaces are left out.", "known_error": "It usually reads low, and it failed its check on films. For about 55 bulk oxide glasses at room temperature, it gave a median 0.8 of the measured value, and 0.65 to 1.1 for eight in ten. About a quarter of those were measured as diffusivities, which we multiplied by our own heat capacities. For 19 oxide and nitride films the median was 0.8 too, but that range was 0.5 to 1.6, and it predicted the changes between one laboratory's films no better than assuming none. In–Zn and In–Ga–Zn oxides read 0.45 to 0.75, and no oxide of Hf or Zr could be checked. Other temperatures are nearly unchecked, and the cold values can be much lower still, as Si₃N₄'s was at 100 K.", "at_300_k_w_per_m_k": 0.836, "along_x_y_and_z_at_300_k_w_per_m_k": [0.801, 0.857, 0.849], "by_temperature_w_per_m_k": {"100 K": 0.436, "150 K": 0.597, "200 K": 0.709, "250 K": 0.784, "300 K": 0.836, "400 K": 0.898, "500 K": 0.931, "600 K": 0.95}}, "dielectric_response": {"method": "Perturbation theory in r²SCAN+rVV10 by our DFT code, on a shifted 2×2×2 mesh, with the ions' part from the harmonic modes at Γ. One soft mode can dominate that part in a cell.", "known_error": "These weren't themselves checked against measurements. In 356 oxide cells both constants were a median 2% above those of a method in VASP, whose static constant erred by about 25% against measured oxides. That one was 1.6 to 1.8 times too high for five of nine films with much La or Zr, and only 0.4 to 0.6 of the four highest measured constants, those of Nb₂O₅, SrTa₂O₆, LaLuO₃ and a bismuth borate.", "electronic_dielectric_constant": 5.12, "static_dielectric_constant": 26.4, "mean_born_charges_e": {"La": 4.24, "N": -3.26, "O": -2.68, "Zr": 4.89}}, "notes_on_the_results": {"remarks": ["1 of the 6 melts showed Bragg peaks at first, and ended amorphous only when cooled again, faster."]}, "run_times": ["r²SCAN+rVV10 relaxation, perturbation theory with a field and Allen–Feldman sums in our DFT code (99 atoms): 619 s on 16 vCPUs (AMD EPYC)."]}